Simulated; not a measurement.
{"formula": "ScMgRu", "space_group": "Cmcm", "property": "optical response and colour of a metal", "method": {"name": "r²SCAN", "program": "dft", "known_error": "In our tests on 21 metals, its reflectance near 633 nm missed the measured one by 4 percentage points in the median, but by 19 to 28 in copper, TiN and AuAl₂, and in an earlier test by 38 in VN."}, "notes": ["The spectrum is that of independent particles, without local fields or spin–orbit coupling. The free electrons' damping isn't calculated, but taken as 0.1 eV. The transitions between bands are smeared by 0.1 eV, and their lifetimes, which would smooth peaks and dips, are left out.", "A reflectance is a flat surface's at normal incidence, and the colour is that of its mirror reflection in daylight. They and ε are means over polarisations. The film is free-standing and has that mean ε, and the sunlight is AM1.5G. The sphere is far smaller than the wavelength, and a value for a range is a mean over photon energy. The dip is the lowest clear local minimum from 390 to 750 nm, and its place is only rough.", "The lowest plasmon is taken as the first energy at which ε₁ rises through zero with an ε₂ under 2, or under 5 if that zero is sharp. The strongest peak of energy loss can lie far higher. Over 8 eV ε₁ often grazes zero, so the plasmon can be many eV wide, and another zero could have counted. Its energy hasn't been tested against measurement."], "values": {"unscreened_plasma_energy_of_free_electrons_eV": 4.32, "least_unscreened_plasma_energy_over_polarisations_eV": 3.73, "polarisation_of_plasmon_and_onset": "along b", "lowest_plasmon_eV": 11.33, "interband_onset_eV": null, "reflectance_percent": {"450 nm": 49, "550 nm": 49, "633 nm": 52, "650 nm": 52}, "permittivity_at_633_nm": {"ε1": 1.4, "ε2": 18}, "dip_in_reflectance": {"wavelength_nm": 420, "reflectance_percent": 48}, "interband_ε2": {"0.5 eV": 57, "0.75 eV": 37, "1 eV": 23, "1.25 eV": 17, "1.5 eV": 22, "2 eV": 17, "3 eV": 15, "5 eV": 8.4}, "colour_CIELAB": {"L*": 76, "a*": 1, "b*": 0, "C*": 1}, "sunlight_absorbed_by_an_opaque_piece_percent": 44, "daylight_through_a_10_nm_film_percent": 26, "width_of_hyperbolic_range_eV": 0.0, "absorption_of_a_small_sphere_in_water_um2_per_um3": {"400 to 700 nm": 14, "700 to 1350 nm": 6.0}, "mean_interband_ε2_from_800_to_2500_nm": 29}, "structure": {"cell": {"a": 3.297, "b": 14.198, "c": 4.523}, "sites": [["Sc", "4c", 0, 0.0732, 0.25], ["Mg", "4c", 0, 0.7672, 0.25], ["Ru", "4c", 0, 0.4175, 0.25]], "relaxed_in": "r²SCAN", "starting_structure": "a calculated one from the Alexandria database"}, "ground_state": {"method": "r²SCAN", "program": "dft", "energy_above_hull_meV_per_atom": 36, "magnetic_order": "none"}, "notes_on_the_results": {"notes": ["The free electrons' plasma energy is 4.32 eV (3.7 along a, 4.9 along b and 4.3 along c). The plasmon is given for light polarised along b, where the crystal conducts best. With the transitions between bands, the lowest plasmon lies at 11.33 eV, where that polarisation's ε₁ rises through zero and ε₂, with the free electrons' part, is 0.86.", "For light polarised along b, the ε₂ of the transitions between bands is already over 1 at 0.3 eV, the lowest energy that is looked at, so no onset is given. A clear window, in which it stays under 1 just above the plasmon, is looked for only where the plasmon lies under 5 eV.", "At 633 nm, by axis, ε is 7.0 + 20i along a, −4.1 + 17i along b and 1.2 + 17i along c. Depending on the polarisation, it reflects 49% along a, 56% along b and 50% along c, a contrast of 7 points.", "The absorption of a small sphere of it in water has no strong, clear peak between 0.5 and 5 eV, but rises to 59 μm² per μm³ by 5 eV. The sphere's plasmon needs ε₁ near −3.5 and a small ε₂.", "From 1.03 eV to 3.52 eV, ε₁ is negative for one polarisation and positive for another. But to count as hyperbolic it has to be larger in size than ε₂ in both, and no such range is 0.05 eV wide. Within that stretch it comes nearest at 1.19 eV, where ε is 7.8 + 16i along a, −8.5 + 17i along b and −8.1 + 20i along c."]}, "run_times": {"this_property": ["r²SCAN single point with independent-particle optics (6 atoms, 560 k-points, 280-point k-mesh for the optics, 90 bands, k·p interpolation between the k-points): 47 s on 4 vCPUs (AMD EPYC)."]}}